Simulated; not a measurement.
{"formula": "GeBr2F10", "space_group": "P2_1/c", "property": "refractive index and optical absorption", "method": {"name": "r²SCAN+rVV10 by independent particles, moved to HSE06's gap, without excitons, local fields, phonons or spin–orbit coupling", "program": "dft", "known_error": "In our tests on 54 crystals with direct gaps over 1.2 eV, it missed the refractive index measured below the gap by 3% on average, while Abbe numbers were about a quarter too high, and absorption near the edge was often only half the measured."}, "notes": ["Local fields would lower the index and the absorption most for light polarised perpendicular to its chains.", "The onsets rest on HSE06's gap, which is too narrow in such halides, and leave out excitons, which lower a real edge and so take back part of that error. In our tests on five, that gap lay from 1.5 eV under the measured edge of absorption to 0.3 above it.", "Coordinates of k are in the reciprocal axes of the conventional cell.", "The remaining notes are on the crystal's structure and ground state.", "The gap of a halide in r²SCAN+rVV10 is typically 25 to 35% too narrow, by our tests."], "values": {"refractive_index_at_long_wavelengths": 1.62, "electronic_permittivity": 2.62, "refractive_index_at_589_nm": 1.64, "refractive_index_at_589_nm_by_polarisation": {"along b": 1.55, "at 6° from c": 1.59, "nearly perpendicular to the bc plane": 1.78}, "birefringence_at_long_wavelengths": 0.217, "birefringence_at_589_nm": 0.232, "abbe_number": 40, "onset_of_direct_absorption_at_1_per_μm_eV": 5.34, "onset_above_band_gap_eV": 0.41, "onset_of_direct_absorption_at_10_per_μm_eV": 6.39, "direct_absorption_at_589_nm_per_μm": 0, "efficiency_of_an_ideal_solar_cell_0.5_μm_thick_by_direct_absorption_percent": 0.0}, "structure": {"cell": {"a": 5.045, "b": 12.551, "c": 6.46, "beta": 115.41}, "sites": [["Ge", "2a", 0, 0, 0], ["Br", "4e", 0.317, 0.1374, 0.6628], ["F", "4e", 0.0104, 0.1823, 0.4226], ["F", "4e", -0.0093, 0.0403, 0.7229], ["F", "4e", 0.2873, 0.5979, 0.5358], ["F", "4e", 0.2692, 0.0951, 0.1425], ["F", "4e", 0.4469, 0.7141, 0.9101]], "relaxed_in": "r²SCAN+rVV10", "starting_structure": "a calculated one from the Materials Project"}, "ground_state": {"method": "r²SCAN+rVV10", "program": "dft", "energy_above_hull_meV_per_atom": 0, "magnetic_order": "none"}, "notes_on_the_results": {"notes": ["Every transition is moved up by 1.37 eV, which makes the least direct gap 5.03 eV, as in HSE06. The band gap in HSE06 is 4.93 eV, and without phonons nothing is absorbed between the two.", "The transition across r²SCAN+rVV10's least direct gap, at the zone-boundary point k = (0.5, 0, 0), is forbidden or nearly so: its Kane energy 2|p|²/m is under 0.01 eV. The first transition at that point whose mean Kane energy is 1 eV or more lies 1.82 eV higher.", "Direct absorption that is under 1 per μm, but can still matter in a thick piece, begins at the least direct gap of 5.03 eV.", "Some polarisation reaches 1 per μm at 5.32 eV, and at 5.51 eV all of them do, a spread of 0.19 eV. The first polarisation lies at 17° from c and the last nearly perpendicular to the ab plane, 34° apart. In between, the strongest absorption falls back to 1.3 per μm, at 5.44 eV.", "Up to 12 eV, the mean ε₂, smoothed, has peaks of 0.19 at 5.8 eV, 4.6 at 7.8 eV and 1.5 at 10.3 eV."]}, "run_times": {"this_property": ["HSE06 single point with band energies (26 atoms, 12 k-points, bands at 7 k-points): 33 s on 16 vCPUs (AMD EPYC).", "r²SCAN+rVV10 single point with independent-particle optics, 2 runs (26 atoms, 48 k-points): 18 s (1 k-point for the optics, 46 empty bands) and 3.7 min (79 empty bands) on 16 vCPUs (AMD EPYC).", "Together these used 72 vCPU-minutes."]}}